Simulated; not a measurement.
{"formula": "YCoGe3", "space_group": "Cmmm", "property": "orbital make-up of the electronic states", "method": {"name": "r²SCAN, with Löwdin's projections of the states", "program": "our DFT code", "known_error": "In our tests on 61 crystals, our DFT code and VASP agreed within 0.05 eV on a centre and 1 point on a share nine times in ten, but another choice of orbitals often changes a share by 10 to 60% of itself, and typically moves a centre by 0.1 eV, or by 0.3 for an early metal's d and 0.7 for a metal's p."}, "notes": ["Our DFT code projects the states on free atoms' orbitals, made orthogonal by Löwdin's method, and our own script averages over energy, so counts and shares are approximate.", "A shell's centre is the mean energy of the middle 80% of its filled states, over all its element's atoms, and its marks are the means around their 10% and 90% points. Its count includes its share of the bonds, so a formally empty shell has one too.", "Energies are from the Fermi level, and states are counted down to −12 eV, or −17 for Y 4d, Ge 4s and Ge 4p. A shell may have gaps between its marks, so its centre is a mean and needn't be a level. Weight in a distant band can pull a mark far out, and the centre too.", "Densities of states are of both spins, and are converged to about 5%, except beside narrow peaks and in dips. Those at the Fermi level are averaged over about 0.1 eV, so beside a steep edge they take in its tail.", "The rest of the states lies in shells that aren't named, such as most elements' outer s, or in no orbital, as between the atoms. Most metals' empty p shells aren't projected on, so their neighbours' counts and shares take in part of that weight.", "The d shell of Y is wide enough to take in part of the neighbours' states, so its weight in the filled states and at the Fermi level can be too high."], "caution": "The crystal's structure or ground state is in some doubt; see the notes after the results.", "values": {"filled_shells": {"Y 4d": {"electrons_per_atom": 2.1, "centre_eV": -2.79, "lower_mark_eV": -8.6, "upper_mark_eV": -0.4}, "Co 3d": {"electrons_per_atom": 8.0, "centre_eV": -1.76, "lower_mark_eV": -3.5, "upper_mark_eV": -0.5}, "Ge 4s": {"electrons_per_atom": 1.4, "centre_eV": -8.93, "lower_mark_eV": -11.4, "upper_mark_eV": -4.4}, "Ge 4p": {"electrons_per_atom": 2.8, "centre_eV": -3.48, "lower_mark_eV": -8.0, "upper_mark_eV": -1.0}}, "states_at_the_fermi_level_per_eV_per_atom": 0.51, "mean_states_per_eV_per_atom_in_ranges_from_the_fermi_level": {"−1.5 to 0 eV": 0.77, "−0.3 to 0 eV": 0.58, "0 to 0.3 eV": 0.45, "0 to 1.5 eV": 0.29}, "shares_at_the_fermi_level_percent": {"Co 3d": 43, "Ge 4p": 28, "Y 4d": 22, "Ge 4s": 3, "the rest": 4}, "states_at_the_fermi_level_per_eV_per_atom_of_its_element": {"Y 4d": 0.56, "Co 3d": 1.09, "Ge 4s": 0.025, "Ge 4p": 0.24}}, "structure": {"cell": {"a": 4.08, "b": 21.432, "c": 4.088}, "sites": [["Y", "4i", 0, 0.1689, 0], ["Co", "4j", 0, 0.3913, 0.5], ["Ge", "4i", 0, 0.4423, 0], ["Ge", "4j", 0, 0.058, 0.5], ["Ge", "4j", 0, 0.2858, 0.5]], "relaxed_in": "r²SCAN", "starting_structure": "a calculated one from the Alexandria database"}, "ground_state": {"method": "r²SCAN", "program": "our DFT code", "energy_above_hull_meV_per_atom": 0, "magnetic_order": "none"}, "notes_on_the_results": {"notes": ["Within 1.5 eV of the Fermi level the density of states, per eV and atom and averaged over about 0.1 eV, is highest (1.02) at −1.05 eV. Within 1.5 eV of the Fermi level it is lowest (0.19) at +1.10 eV.", "The remaining notes are on the crystal's structure and ground state.", "Learned potentials relaxed some other structures of this formula and put them higher, and DFT didn't calculate them, so one may still be lower."]}, "run_times": {"this_property": ["Our DFT code, r²SCAN single point with density of states (10 atoms, 9×9×9 k-mesh, 16×16×16 k-mesh for the density of states): 48 s on 16 vCPUs (AMD EPYC)."]}}